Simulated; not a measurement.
{"formula": "GaNpO4(OH)2", "space_group": "P-1", "property": "relaxed structure and formation energy", "method": {"name": "r²SCAN", "program": "dft", "known_error": "On compounds of Pa to Cm in our tests, with or without rVV10, it missed over 50 measured formation enthalpies by 0.07 to 0.08 eV per atom and 147 volumes by 2.2% on average."}, "notes": ["A learned potential took the relaxation's first steps, and DFT finished it. No distortion of lower symmetry was looked for, except any that an order of spins or orbitals brings, so the crystal may be unstable against one.", "The values with spin–orbit coupling rest on a further run, with no atom moved. All the others leave it out. With Pa to Cm we haven't tested the coupling's effect on the formation energy against measurement, and it can differ much between functionals and between programs.", "The hull is built from a list of measured and predicted phases of these elements, in the same method. Most of those were relaxed by a learned potential and then loosely by DFT, which in a few left the potential's cell as it was.", "In our tests the cohesive energies of Th to Cm missed by up to 1 eV per atom.", "The formation energy leaves out zero-point energy, which matters with so much hydrogen.", "A label such as O1 counts that element's sites, in the structure's order.", "Our list of phases has no other structure of this formula, so none was compared.", "Neptunium has no stable isotope, so this crystal is radioactive.", "Where empty 5f levels set the gap, that in r²SCAN can be far narrower than a hybrid functional's, and we haven't tested it against measurement.", "With spin–orbit coupling a gap in r²SCAN is usually too narrow, so it needn't be nearer the real one than the gap without."], "values": {"formation_energy_eV_per_atom": -1.955, "energy_above_hull_meV_per_atom": 84, "cohesive_energy_eV_per_atom": 4.85, "band_gap_eV": 1.18, "gap_is_direct": true, "least_direct_gap_eV": 1.18, "density_g_per_cm3": 6.36, "volume_Å3_per_atom": 10.57, "magnetic_order": "none", "formation_energy_with_spin_orbit_eV_per_atom": -1.986, "band_gap_with_spin_orbit_eV": 1.06, "least_direct_gap_with_spin_orbit_eV": 1.06, "dimensions_of_bonding": 3, "is_polar": false, "nearest_neighbours_Å": {"O–H": 0.97, "Np–O": 1.89, "Ga–O": 1.9}, "neighbours": {"Ga": "6 O (2 at 1.90, 2 at 2.00 and 2 at 2.04 Å) [GaO₆ octahedron]", "Np": "6 O (2 at 1.89, 2 at 1.90 and 2 at 2.34 Å) [NpO₆ octahedron, uneven bonds, angles 87 to 93°]", "O1": "1 H at 0.97 Å, 1 Ga at 1.90 Å and 1 Np at 2.34 Å", "O2": "1 Np at 1.89 Å and 1 Ga at 2.04 Å", "O3": "1 Np at 1.90 Å and 1 Ga at 2.00 Å", "H": "1 O at 0.97 Å, facing 1 O at 2.27 Å (O–H···O 140°)"}, "shortest_distances_of_other_pairs_Å": {"Ga–Np": 3.67}, "lowest_mixture_of_other_formulas": [{"formula": "NpO3", "space_group": "I4/mcm", "share_of_atoms": 0.4, "formation_energy_eV_per_atom": -2.971, "structure_is_by_analogy": true}, {"formula": "Ga(OH)3", "space_group": "R-3", "share_of_atoms": 0.35, "formation_energy_eV_per_atom": -1.44, "structure_is_from": "the Materials Project"}, {"formula": "GaO(OH)", "space_group": "Pnma", "share_of_atoms": 0.2, "formation_energy_eV_per_atom": -1.723, "structure_is_from": "the Materials Project"}, {"formula": "O2", "space_group": "C2/m", "share_of_atoms": 0.05, "formation_energy_eV_per_atom": -0.028, "structure_is_from": "the Materials Project"}], "energy_above_that_mixture_meV_per_atom": 84}, "structure": {"cell": {"a": 4.95, "b": 5.015, "c": 5.457, "alpha": 62.92, "beta": 89.58, "gamma": 64.39}, "sites": [["Ga", "1a", 0, 0, 0], ["Np", "1f", 0.5, 0, 0.5], ["O", "2i", 0.0753, 0.544, 0.2281], ["O", "2i", 0.2577, 0.8593, 0.7449], ["O", "2i", 0.372, 0.8802, 0.2554], ["H", "2i", 0.111, 0.4718, 0.7901]], "relaxed_in": "r²SCAN", "before_relaxation": {"source": "a calculated one from the Alexandria database", "space_group": "P-1", "cell": {"a": 5.122, "b": 5.187, "c": 5.53, "alpha": 62.32, "beta": 89.84, "gamma": 64.17}, "sites": [["Ga", "1a", 0, 0, 0], ["Np", "1f", 0.5, 0, 0.5], ["O", "2i", 0.0895, 0.5412, 0.2279], ["O", "2i", 0.2569, 0.8776, 0.7435], ["O", "2i", 0.3596, 0.8925, 0.256], ["H", "2i", 0.0946, 0.4704, 0.79]]}}, "notes_on_the_results": {"notes": ["Through its 6 O, Ga shares corners with 6 Np. Through its 6 O, Np shares corners with 6 Ga.", "The formation energy is relative to α-Ga, α-Np, O₂ molecules and H₂ molecules.", "No moments survive from a start with parallel spins.", "The band gap is direct, at the zone-boundary point k = (0.5, 0.5, 0). The conduction bands are as low at the zone-boundary point k = (0.5, 0, 0), to within 0.01 eV. Here k is in the reciprocal axes of the conventional cell."]}, "run_times": {"relaxation_and_ground_state": ["The learned potential PET-OMat, first guess at the structure, which DFT may not use (10 atoms): 9 s on 4 vCPUs (Intel Xeon).", "r²SCAN single point, 2 runs (10 atoms): 9 s (60 k-points) and 64 s (90 k-points, spin-polarised) on 4 vCPUs (Intel Xeon).", "r²SCAN single point, 2 runs (10 atoms): 10 s (392 k-points) and 30 s (90 k-points, spin-polarised) on 16 vCPUs (Intel Xeon).", "r²SCAN relaxation (10 atoms, 90 k-points, 7 steps): 16 s on 16 vCPUs (Intel Xeon).", "r²SCAN single point with band energies (10 atoms, 90 k-points, bands at 302 k-points): 9 s on 16 vCPUs (Intel Xeon).", "r²SCAN single point with band energies, 2 runs (10 atoms, 90 k-points): 18 s (bands at 30 k-points) and 23 s (bands at 53 k-points) on 4 vCPUs (Intel Xeon).", "r²SCAN+SOC single point with band energies, 2 runs (10 atoms, 60 k-points): 23 s (bands at 13 k-points) and 1.7 min (with a search for the band edges over many further k-points) on 16 vCPUs (Intel Xeon).", "Together these used 58 vCPU-minutes."]}}